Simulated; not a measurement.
{"formula": "Ni9In2Sn", "space_group": "P4/mmm", "property": "Mössbauer parameters", "of": {"nucleus": "119Sn"}, "method": {"name": "r²SCAN", "program": "dft", "known_error": "In our tests its isomer shifts missed 27 measured ones by 0.12 mm/s on average, and its splittings were typically a quarter off, and too large for tin(II)."}, "notes": ["The parameters are for atoms at rest. Velocities are for the γ ray of 23.87 keV. The splitting has the sign of eQVzz, for the excited level's tabulated quadrupole moment Q of −132 mb (Stone, IAEA, INDC(NDS)-0833, 2021).", "The hyperfine field rests on the calculated magnetic order, leaves out its orbital and dipolar parts, and isn't given as a value. At Sb in Pd₂MnSb it was 15% too large (Phys. Rev. C 13, OSTI 7362589).", "The isomer shift is against CaSnO₃ or SnO₂, from the density at the nucleus by a straight line that is fitted to the measured shifts of 27 sites. How well it ranks similar crystals hasn't been tested.", "Spin–orbit coupling is left out, which can move the gradients at and beside In and Sn. In our tests it moved some heavy elements' by next to nothing, and Bi's in Bi₂Se₃ by over half.", "The gradients are those of the magnetic state, whose order, uneven filling of the orbitals or slight distortion can give a site a gradient or an asymmetry that the structure's symmetry forbids."], "caution": "The crystal's structure or ground state is in some doubt; see the notes after the results.", "structure": {"cell": {"a": 3.696, "c": 11.085}, "sites": [["Ni", "1a", 0, 0, 0], ["Ni", "2e", 0, 0.5, 0.5], ["Ni", "2g", 0, 0, 0.3324], ["Ni", "4i", 0, 0.5, 0.1655], ["In", "2h", 0.5, 0.5, 0.3333], ["Sn", "1c", 0.5, 0.5, 0]], "relaxed_in": "r²SCAN", "starting_structure": "a calculated one from the Alexandria database"}, "values": {"sites": {"Sn": {"isomer_shift_mm_per_s": 1.4, "quadrupole_splitting_mm_per_s": 0.01, "Vzz_1e21_V_per_m2": -0.148, "asymmetry": 0, "Vzz_axis": "along c", "contact_hyperfine_field_T": null}}}, "ground_state": {"method": "r²SCAN", "program": "dft", "energy_above_hull_meV_per_atom": 51, "magnetic_order": "ferromagnetic"}, "notes_on_the_results": {"notes": ["At Sn the calculation gives a contact hyperfine field of −1.2 T, counted as positive along the crystal's net spin moment.", "By Löwdin's projections, Sn's valence shell holds 1.46 s and 3.03 p electrons, of which the p orbital along the axis of Vzz holds 1.00 electrons, and the two across it 1.01 each on average. These counts move charge from anions to cations, so they compare only between sites with like neighbours, and to about 0.03 electron. In our tests an imbalance of under 0.2 electron followed the gradient poorly. In a few test crystals an s electron was worth about +3.6 mm/s of shift, and a p electron −0.4.", "The remaining notes are on the crystal's structure and ground state.", "DFT often gives a metal weak moments that the real one lacks, so this one's may not be real."]}, "run_times": {"this_property": ["r²SCAN single point with electric field gradients, 2 runs (12 atoms, spin-polarised): 44 s (588 k-points) and 63 s (1,152 k-points) on 16 vCPUs (AMD EPYC).", "r²SCAN single point (12 atoms, 588 k-points, spin-polarised): 46 s on 16 vCPUs (AMD EPYC).", "Together these used 41 vCPU-minutes."]}}